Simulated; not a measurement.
{"formula": "Cs2TaI4Cl2", "space_group": "C2/m", "property": "Bader charges", "method": {"name": "r²SCAN+rVV10, with Bader's analysis of the density", "program": "our DFT code", "known_error": "In our tests on over 100 crystals, our DFT code's and VASP's mean charges of an element differed by 0.01 e in the median, and by about 0.3 e at most, in perchlorates, where our DFT code's match a calculation with all the electrons."}, "notes": ["A Bader charge is not an oxidation state: in a salt it's usually smaller, and in an alloy it also counts how the atoms share the space.", "Our own script averages the atoms' charges, and gives any maximum of the density on a bond between two like atoms of a non-metal or metalloid to those atoms.", "The values leave out spin–orbit coupling.", "The remaining notes are on the crystal's structure and ground state.", "Without a U, the gap in r²SCAN+rVV10 of a compound with moments on an open d shell can be several times too narrow.", "The magnetic orders were compared without spin–orbit coupling, which is strong on Ta, and can change which is lowest.", "r²SCAN+rVV10 can choose the wrong magnetic order, or give one to a crystal that really has none."], "values": {"mean_charges_e": {"Cs": 0.83, "Ta": 1.95, "I": -0.58, "Cl": -0.64}, "mean_basin_volumes_Å3": {"Cs": 38.4, "Ta": 14.5, "I": 48.1, "Cl": 32.1}}, "structure": {"cell": {"a": 13.215, "b": 8.156, "c": 6.534, "beta": 98.72}, "sites": [["Cs", "4i", 0.3497, 0, 0.2184], ["Ta", "2a", 0, 0, 0], ["I", "8j", 0.1032, 0.2439, 0.2614], ["Cl", "4i", 0.1345, 0, 0.8021]], "relaxed_in": "r²SCAN+rVV10", "starting_structure": "a calculated one from the Alexandria database"}, "ground_state": {"method": "r²SCAN+rVV10", "program": "our DFT code", "energy_above_hull_meV_per_atom": 13, "magnetic_order": "antiferromagnetic"}, "run_times": {"this_property": ["Our DFT code, r²SCAN+rVV10 single point with Bader charges (18 atoms, 72 k-points, spin-polarised): 3.0 min on 16 vCPUs (Intel Xeon)."]}}